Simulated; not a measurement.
{"formula": "LaPtBi2", "space_group": "P4/nmm", "property": "orbital make-up of the electronic states", "method": {"name": "r²SCAN+rVV10, with Löwdin's projections of the states", "program": "our DFT code", "known_error": "In our tests on 61 crystals, our DFT code and VASP agreed within 0.05 eV on a centre and 1 point on a share nine times in ten, but another choice of orbitals often changes a share by 10 to 60% of itself, and typically moves a centre by 0.1 eV, or by 0.3 for an early metal's d and 0.7 for a metal's p."}, "notes": ["Our DFT code projects the states on free atoms' orbitals, made orthogonal by Löwdin's method, and our own script averages over energy, so counts and shares are approximate.", "A shell's centre is the mean energy of the middle 80% of its filled states, over all its element's atoms, and its marks are the means around their 10% and 90% points. Its count includes its share of the bonds, so a formally empty shell has one too.", "Energies are from the Fermi level, and states are counted down to −12 eV, or −17 for La 5d, Bi 6s and Bi 6p. A shell may have gaps between its marks, so its centre is a mean and needn't be a level. Weight in a distant band can pull a mark far out, and the centre too.", "Densities of states are of both spins, and are converged to about 5%, except beside narrow peaks and in dips. Those at the Fermi level are averaged over about 0.1 eV, so beside a steep edge they take in its tail.", "The rest of the states lies in shells that aren't named, such as most elements' outer s, or in no orbital, as between the atoms. Most metals' empty p shells aren't projected on, so their neighbours' counts and shares take in part of that weight.", "The d shell of La is wide enough to take in part of the neighbours' states, so its weight in the filled states and at the Fermi level can be too high.", "The f shell of La is empty in the free atom, so its count is mixed in from other states, and its weight in the filled states and at the Fermi level depends much on the projection.", "These states are calculated without spin–orbit coupling, which would split Bi 6p and Pt 5d."], "structure": {"origin_choice": 2, "cell": {"a": 4.713, "c": 9.777}, "sites": [["La", "2c", 0.25, 0.25, 0.2304], ["Pt", "2a", 0.75, 0.25, 0], ["Bi", "2b", 0.75, 0.25, 0.5], ["Bi", "2c", 0.25, 0.25, 0.8429]], "relaxed_in": "r²SCAN+rVV10", "starting_structure": "a calculated one from the Alexandria database"}, "values": {"filled_shells": {"La 5d": {"electrons_per_atom": 2.2, "centre_eV": null, "lower_mark_eV": null, "upper_mark_eV": -0.4}, "La 4f": {"electrons_per_atom": 0.2, "centre_eV": -1.85, "lower_mark_eV": -4.8, "upper_mark_eV": -0.2}, "Pt 5d": {"electrons_per_atom": 9.1, "centre_eV": -3.22, "lower_mark_eV": -4.7, "upper_mark_eV": -1.3}, "Bi 6s": {"electrons_per_atom": 1.7, "centre_eV": -11.07, "lower_mark_eV": -12.0, "upper_mark_eV": -6.6}, "Bi 6p": {"electrons_per_atom": 3.2, "centre_eV": -2.79, "lower_mark_eV": -5.2, "upper_mark_eV": -0.7}}, "states_at_the_fermi_level_per_eV_per_atom": 0.71, "mean_states_per_eV_per_atom_in_ranges_from_the_fermi_level": {"−1.5 to 0 eV": 0.65, "−0.3 to 0 eV": 0.62, "0 to 0.3 eV": 0.59, "0 to 1.5 eV": 0.42}, "shares_at_the_fermi_level_percent": {"Bi 6p": 44, "La 5d": 24, "Pt 5d": 21, "La 4f": 5, "Bi 6s": 2, "the rest": 4}, "states_at_the_fermi_level_per_eV_per_atom_of_its_element": {"La 5d": 0.67, "La 4f": 0.14, "Pt 5d": 0.61, "Bi 6s": 0.024, "Bi 6p": 0.63}}, "ground_state": {"method": "r²SCAN+rVV10", "program": "our DFT code", "energy_above_hull_meV_per_atom": 78, "magnetic_order": "none"}, "notes_on_the_results": {"notes": ["Part of La 5d lies far down, among the s bands, which pull its lower mark down to −8.3 eV, and can pull its centre too, which comes out at −2.57 eV, so neither is given as a value.", "Within 1.5 eV of the Fermi level the density of states, per eV and atom and averaged over about 0.1 eV, is highest (0.81) at −1.05 eV. Within 1.5 eV of the Fermi level it is lowest (0.24) at +1.05 eV."]}, "run_times": {"this_property": ["Our DFT code, r²SCAN+rVV10 single point with density of states (8 atoms, 256 k-points, 1,372-point k-mesh for the density of states): 27 s on 16 vCPUs (Intel Xeon)."]}}